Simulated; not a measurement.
{"formula": "Hf3Zr2Mn", "space_group": "Cmmm", "property": "optical response and colour of a metal", "method": {"name": "r²SCAN", "program": "dft", "known_error": "In our tests on 21 metals, its reflectance near 633 nm missed the measured one by 4 percentage points in the median, but by 19 to 28 in copper, TiN and AuAl₂, and in an earlier test by 38 in VN."}, "notes": ["The spectrum is that of independent particles, without local fields or spin–orbit coupling. The free electrons' damping isn't calculated, but taken as 0.1 eV. The transitions between bands are smeared by 0.1 eV, and their lifetimes, which would smooth peaks and dips, are left out.", "A reflectance is a flat surface's at normal incidence, and the colour is that of its mirror reflection in daylight. They and ε are means over polarisations. The film is free-standing and has that mean ε, and the sunlight is AM1.5G. The sphere is far smaller than the wavelength, and a value for a range is a mean over photon energy.", "The lowest plasmon is taken as the first energy at which ε₁ rises through zero with an ε₂ under 2, or under 5 if that zero is sharp. The strongest peak of energy loss can lie far higher. Over 8 eV ε₁ often grazes zero, so the plasmon can be many eV wide, and another zero could have counted. Its energy hasn't been tested against measurement."], "structure": {"cell": {"a": 4.885, "b": 15.39, "c": 3.273}, "sites": [["Hf", "2a", 0, 0, 0], ["Hf", "4i", 0, 0.3705, 0], ["Zr", "4j", 0, 0.1835, 0.5], ["Mn", "2c", 0.5, 0, 0.5]], "relaxed_in": "r²SCAN", "starting_structure": "a calculated one from the Alexandria database"}, "values": {"unscreened_plasma_energy_of_free_electrons_eV": 3.3, "least_unscreened_plasma_energy_over_polarisations_eV": 2.69, "polarisation_of_plasmon_and_onset": "along c", "lowest_plasmon_eV": 17.1, "interband_onset_eV": null, "reflectance_percent": {"450 nm": 56, "550 nm": 54, "633 nm": 55, "650 nm": 55}, "permittivity_at_633_nm": {"ε1": 2.8, "ε2": 24}, "interband_ε2": {"0.5 eV": 64, "0.75 eV": 53, "1 eV": 37, "1.25 eV": 31, "1.5 eV": 28, "2 eV": 23, "3 eV": 18, "5 eV": 9.4}, "colour_CIELAB": {"L*": 79, "a*": 1, "b*": -1, "C*": 1}, "sunlight_absorbed_by_an_opaque_piece_percent": 42, "daylight_through_a_10_nm_film_percent": 19, "width_of_hyperbolic_range_eV": 0.0, "absorption_of_a_small_sphere_in_water_um2_per_um3": {"400 to 700 nm": 12, "700 to 1350 nm": 4.5}, "mean_interband_ε2_from_800_to_2500_nm": 42}, "ground_state": {"method": "r²SCAN", "program": "dft", "energy_above_hull_meV_per_atom": 90, "magnetic_order": "none"}, "notes_on_the_results": {"notes": ["The free electrons' plasma energy is 3.30 eV (3.3 along a, 2.7 along b and 3.8 along c). The plasmon is given for light polarised along c, where the crystal conducts best. That polarisation's ε₁ first rises through zero at 0.84 eV, but with an ε₂ of 37 that is too damped to count as a plasmon. The lowest zero that is sharp, or has little loss, is the plasmon at 17.10 eV.", "For light polarised along c, the ε₂ of the transitions between bands is already over 1 at 0.3 eV, the lowest energy that is looked at, so no onset is given. A clear window, in which it stays under 1 just above the plasmon, is looked for only where the plasmon lies under 5 eV.", "At 633 nm, by axis, ε is −1.5 + 24i along a, 4.3 + 24i along b and 5.7 + 23i along c. Depending on the polarisation, it reflects 58% along a, 54% along b and 52% along c, a contrast of 5 points by the unrounded values.", "The absorption of a small sphere of it in water has no strong, clear peak between 0.5 and 5 eV, but rises to 57 μm² per μm³ by 5 eV. The sphere's plasmon needs ε₁ near −3.5 and a small ε₂.", "From 1.18 eV to 2.10 eV, ε₁ is negative for one polarisation and positive for another, and that is the widest of several such stretches. But to count as hyperbolic it has to be larger in size than ε₂ in both, and no such range is 0.05 eV wide. Within that stretch it comes nearest at 1.44 eV, where ε is −4.4 + 34i along a, 8.1 + 23i along b and 5.0 + 31i along c."]}, "run_times": {"this_property": ["r²SCAN single point with independent-particle optics (6 atoms, 480 k-points, 126 bands, k·p interpolation between the k-points): 2.2 min on 4 vCPUs (AMD EPYC)."]}}